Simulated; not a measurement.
{"formula": "HfPt2Zn2", "space_group": "Fddd", "property": "optical response and colour of a metal", "method": {"name": "r²SCAN", "program": "dft", "known_error": "In our tests on 21 metals, its reflectance near 633 nm missed the measured one by 4 percentage points in the median, but by 19 to 28 in copper, TiN and AuAl₂, and in an earlier test by 38 in VN."}, "notes": ["The spectrum is that of independent particles, without local fields or spin–orbit coupling. The free electrons' damping isn't calculated, but taken as 0.1 eV. The transitions between bands are smeared by 0.1 eV, and their lifetimes, which would smooth peaks and dips, are left out.", "A reflectance is a flat surface's at normal incidence, and the colour is that of its mirror reflection in daylight. They and ε are means over polarisations. The film is free-standing and has that mean ε, and the sunlight is AM1.5G. The sphere is far smaller than the wavelength, and a value for a range is a mean over photon energy.", "The lowest plasmon is taken as the first energy at which ε₁ rises through zero with an ε₂ under 2, or under 5 if that zero is sharp. The strongest peak of energy loss can lie far higher. Over 8 eV ε₁ often grazes zero, so the plasmon can be many eV wide, and another zero could have counted. Its energy hasn't been tested against measurement."], "values": {"unscreened_plasma_energy_of_free_electrons_eV": 2.35, "least_unscreened_plasma_energy_over_polarisations_eV": 1.98, "polarisation_of_plasmon_and_onset": "along a", "lowest_plasmon_eV": 11.73, "interband_onset_eV": null, "reflectance_percent": {"450 nm": 51, "550 nm": 54, "633 nm": 55, "650 nm": 55}, "permittivity_at_633_nm": {"ε1": 6.3, "ε2": 24}, "interband_ε2": {"0.5 eV": 13, "0.75 eV": 26, "1 eV": 39, "1.25 eV": 29, "1.5 eV": 29, "2 eV": 24, "3 eV": 16, "5 eV": 10}, "colour_CIELAB": {"L*": 78, "a*": 0, "b*": 3, "C*": 3}, "sunlight_absorbed_by_an_opaque_piece_percent": 45, "daylight_through_a_10_nm_film_percent": 20, "width_of_hyperbolic_range_eV": 0.0, "absorption_of_a_small_sphere_in_water_um2_per_um3": {"400 to 700 nm": 12, "700 to 1350 nm": 3.3}, "mean_interband_ε2_from_800_to_2500_nm": 29}, "structure": {"origin_choice": 2, "cell": {"a": 4.871, "b": 8.951, "c": 15.053}, "sites": [["Hf", "8a", 0.125, 0.125, 0.125], ["Pt", "16g", 0.125, 0.125, 0.3093], ["Zn", "16g", 0.125, 0.125, 0.4944]], "relaxed_in": "r²SCAN", "starting_structure": "a calculated one from the Alexandria database"}, "ground_state": {"method": "r²SCAN", "program": "dft", "energy_above_hull_meV_per_atom": 62, "magnetic_order": "none"}, "notes_on_the_results": {"notes": ["The free electrons' plasma energy is 2.35 eV (2.6 along a, 2.0 along b and 2.4 along c). The plasmon is given for light polarised along a, where the crystal conducts best. That polarisation's ε₁ first rises through zero at 0.39 eV, but with an ε₂ of 23 that is too damped to count as a plasmon. The lowest zero that is sharp, or has little loss, is the plasmon at 11.73 eV.", "Up to 8 eV, the mean ε₂ of the transitions between bands has a local peak of 39 at 1.0 eV. For light polarised along a, the ε₂ of the transitions between bands is already over 1 at 0.3 eV, the lowest energy that is looked at, so no onset is given. A clear window, in which it stays under 1 just above the plasmon, is looked for only where the plasmon lies under 5 eV.", "At 633 nm, by axis, ε is 8.2 + 30i along a, 13 + 21i along b and −2.6 + 23i along c. Depending on the polarisation, it reflects 57% along a, 49% along b and 58% along c, a contrast of 9 points.", "The absorption of a small sphere of it in water has no strong, clear peak between 0.5 and 5 eV, but rises to 51 μm² per μm³ by 5 eV. The sphere's plasmon needs ε₁ near −3.5 and a small ε₂.", "From 1.60 eV to 5.48 eV, ε₁ is negative for one polarisation and positive for another, and that is the widest of several such stretches. But to count as hyperbolic it has to be larger in size than ε₂ in both, and no such range is 0.05 eV wide. Within that stretch it comes nearest at 4.29 eV, where ε is −3.1 + 8.5i along a, 0.71 + 15i along b and 3.4 + 9.4i along c."]}, "run_times": {"this_property": ["r²SCAN single point with independent-particle optics (10 atoms, 375 k-points, 167 bands, k·p interpolation between the k-points): 4.2 min on 4 vCPUs (Intel Xeon)."]}}